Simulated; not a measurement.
{"material": "amorphous SiO₂/largely crystalline HfO₂ with an oxide layer of Ti, at 3.6×10¹⁴ cations/cm²", "family": "thinner and thicker dipole layers between amorphous silica and largely crystalline hafnia", "design": {"dopant": "Ti", "codopant": null, "share": 50, "cations": 4}, "added_cations_1e14_per_cm2": {"Ti": 3.63}, "method": "Learned potentials made this structure. NEP89 quenched the two films, and PET-MAD relaxed them, and then, with every mass set to 25 u, melted the middle of the stack at 5000 K, held it at 3200 K for 4.5 ps, cooled it to 1400 K in 9 ps and then to 100 K, and relaxed it. r²SCAN at 500 eV (PAW, Γ point, dipole correction) then relaxed it for up to 12 steps, towards 0.12 eV/Å. Atoms tagged 0 stayed where the potentials put them, and those tagged 2 moved as one body. The undoped stacks' and crystalline oxides' values were calculated beforehand in the DFT code, with the same PAW files. A threshold shift is the vacuum step of a blank, which is the same stack with a layer of HfO₂, less this stack's. The blank's layer has as many cations as this one. What HSE06 adds to the blank is taken from a blank with eight. No cell was tested for whether bonds still join the silica to the hafnia.", "check_against_measurements": "At this dose the method failed its check. With La, Al and Y, mean shifts from the blank were 0.165 V off, where predicting no shift gives 0.166, though the three came out in the measured order. From the stack with no layer, which wasn't the check's zero, they were 0.05 V off. The measured values were interpolated or scaled from other doses, and the other elements and quantities are unchecked at this one. Measured with Ti alone, in other stacks: about +0.25 V for 1 nm of its oxide (Maeng et al., Applied Physics Letters 96, 082905, 2010).", "limits": "There is no silicon channel, gate metal or fixed charge, and the layer was put at the interface by hand. The potentials have no explicit long-range electrostatics. PET-MAD's energies favour large dipoles more than r²SCAN's do, so it probably exaggerates differences between layers. The slab's free faces can set its gap. The melt's height is fixed by an assumed volume for each oxide, which the added thickness mostly repeats.", "note": "This is one small glass. Its step scatters from glass to glass by 0.6 to 1.2 V, depending on the layer, so only the mean of many is a prediction. A state's shares are as the DFT code divides it among the atoms, and another division would give other shares.", "zero_of_the_shifts": "The blank only adds HfO₂ to HfO₂, which should shift nothing, yet its vacuum step lies 0.21 ± 0.05 V from that of the stack with no layer, for an unknown cause. So the zero of these shifts is unsure by about that much, and those from the blank were mostly more negative than the measured ones. This layer's mean shift is negative from the blank and positive from the stack with no layer, so the calculation doesn't show which way it moves a threshold.", "threshold_shift_of_all_cells_V": {"mean": -0.083, "standard_error": 0.065, "cells": 126, "mean_from_the_stack_with_no_layer": 0.122}, "r2SCAN": {"vacuum_step_hafnia_less_silica_eV": -1.472, "slab_gap_eV": 3.438, "highest_filled_state_shares": {"O": 0.95, "Si": 0.0, "Hf": 0.04, "Ti": 0.0}, "lowest_empty_state_shares": {"O": 0.23, "Si": 0.01, "Hf": 0.05, "Ti": 0.7}, "threshold_shift_V": -0.448, "largest_force_left_eV_per_angstrom": 0.101, "dopants": {"Ti": {"effective_coordination_number": 4.29, "oxygen_bond_angstrom": 1.874, "share_of_its_oxygens_on_Si": 0.53, "share_of_its_oxygens_on_Hf": 0.47}}, "Si_O_Si_bridges": 41, "oxygens_on_one_Si": 14, "O_O_bonds": 0}, "structure_from_the_learned_potentials": {"cell_angstrom": [10.5, 10.5, 28.0], "elements": "O O O O O O O O Si O Si O O O Si O Si O O Si O Si O O Si Si Si O O O Si O O O Si O Si O O O Si O O O O O O O O Si Si Si Si O Si O O O O Si O O Si O Si O Si O O O Si Si Hf O O Hf Hf O O O O Hf O O O O O Hf O Hf O O O O Hf O O Hf O Hf O Hf O O O O O O Hf O O O O Hf Hf Hf O Hf O O Hf O O O Hf O Hf O O O Hf Hf O O Hf O Hf O O O Hf O Hf O O Ti O O Ti O O O Ti O Ti O", "tags": "001010101101101100101000000111100101010101101000101000101111001110101011212122221212212111121121211212122211222212112122112122122122112111121211111111111111", "positions_angstrom": [[5.346, 7.885, 5.647], [6.791, 5.822, 6.047], [6.603, 8.718, 9.68], [0.037, 2.566, 6.863], [8.129, 8.473, 12.3], [3.437, 4.273, 8.282], [7.385, 4.872, 10.198], [1.665, 0.792, 5.894], [2.642, 8.181, 10.567], [6.507, 0.853, 10.389], [1.586, 2.216, 6.657], [4.222, 2.216, 9.691], [0.016, 7.987, 11.801], [2.336, 8.826, 7.393], [7.348, 10.211, 9.541], [1.798, 3.449, 10.17], [7.77, 0.373, 6.495], [4.191, 5.452, 6.023], [7.803, 6.354, 14.345], [1.474, 7.513, 7.869], [5.73, 3.248, 11.47], [8.383, 5.905, 6.317], [7.542, 0.557, 8.091], [5.347, 9.317, 7.843], [9.937, 8.491, 6.107], [5.214, 8.133, 8.958], [2.143, 9.734, 6.032], [10.309, 2.794, 11.859], [6.46, 8.748, 14.341], [4.164, 8.006, 10.11], [9.407, 9.223, 11.626], [5.153, 6.782, 8.042], [8.458, 3.424, 8.182], [1.834, 1.384, 12.245], [2.932, 2.97, 9.096], [2.454, 9.763, 10.846], [5.375, 6.476, 6.445], [5.622, 4.114, 15.198], [8.534, 5.994, 7.942], [2.485, 7.285, 11.883], [9.028, 3.075, 6.684], [7.656, 4.046, 12.905], [9.945, 4.623, 9.811], [8.937, 9.77, 6.196], [0.722, 5.294, 11.839], [9.098, 7.178, 5.57], [3.725, 9.862, 5.591], [1.899, 6.135, 7.09], [8.817, 9.814, 10.197], [8.52, 4.809, 9.052], [4.1, 3.416, 15.075], [2.922, 4.879, 6.851], [5.168, 9.394, 6.214], [10.449, 7.977, 7.561], [7.312, 9.723, 15.358], [0.84, 8.941, 5.328], [6.156, 6.015, 12.173], [10.019, 0.064, 12.299], [6.442, 0.574, 15.568], [0.28, 1.456, 12.719], [6.382, 10.398, 5.781], [2.355, 1.893, 8.043], [1.018, 6.784, 12.36], [4.393, 0.885, 11.879], [5.263, 1.803, 10.857], [8.192, 1.866, 5.987], [2.93, 0.227, 12.093], [2.261, 3.598, 6.059], [1.684, 7.475, 9.46], [8.988, 4.465, 5.832], [0.446, 3.991, 10.922], [6.708, 4.55, 11.654], [3.873, 2.44, 22.247], [9.128, 7.628, 18.98], [2.584, 4.193, 22.617], [5.317, 4.338, 17.498], [1.208, 4.192, 21.147], [0.086, 9.442, 20.851], [7.866, 5.935, 20.657], [7.86, 9.437, 20.656], [8.865, 3.968, 15.563], [3.87, 9.44, 22.248], [6.574, 5.966, 17.044], [5.339, 5.941, 20.85], [5.024, 7.69, 22.668], [9.139, 1.849, 17.249], [2.612, 9.44, 20.665], [2.901, 9.884, 18.401], [4.26, 1.829, 14.747], [10.308, 4.096, 17.032], [1.49, 5.467, 16.776], [7.83, 7.689, 22.609], [9.071, 4.133, 18.582], [4.369, 9.73, 16.541], [1.207, 7.693, 21.149], [9.481, 6.113, 17.03], [2.579, 0.69, 22.619], [7.993, 9.272, 18.578], [3.832, 7.975, 18.402], [3.876, 5.94, 22.245], [1.791, 10.322, 16.619], [6.459, 4.192, 21.142], [2.9, 9.829, 13.432], [10.27, 7.693, 22.672], [5.026, 4.191, 22.67], [2.582, 7.693, 22.621], [1.557, 0.757, 19.071], [1.325, 4.257, 18.981], [9.118, 9.44, 22.24], [2.616, 5.944, 20.664], [0.088, 2.443, 20.851], [5.334, 9.442, 20.852], [3.873, 4.207, 18.92], [9.12, 2.441, 22.241], [5.243, 7.651, 17.037], [2.873, 9.196, 15.247], [5.022, 0.692, 22.672], [2.5, 2.563, 18.435], [7.829, 0.693, 22.605], [10.269, 0.691, 22.669], [0.075, 7.724, 17.439], [0.205, 1.514, 14.338], [7.832, 4.194, 22.618], [7.089, 0.581, 19.001], [6.452, 0.692, 21.14], [7.862, 2.449, 20.657], [10.36, 0.721, 16.163], [0.091, 5.943, 20.856], [10.273, 4.19, 22.671], [8.851, 10.115, 15.166], [1.205, 0.692, 21.147], [9.12, 5.939, 22.243], [1.519, 7.895, 16.001], [3.774, 3.11, 16.688], [6.454, 7.692, 21.139], [4.025, 5.887, 17.004], [2.672, 5.876, 18.549], [6.569, 7.714, 18.948], [9.771, 9.589, 17.529], [2.614, 2.438, 20.665], [8.025, 5.973, 18.526], [5.336, 2.442, 20.852], [7.769, 2.437, 18.526], [1.085, 2.511, 16.944], [3.076, 4.519, 14.524], [2.443, 6.162, 15.264], [3.993, 1.034, 18.219], [1.366, 7.55, 18.93], [6.985, 7.418, 13.164], [6.658, 4.259, 19.037], [7.061, 8.87, 16.775], [1.238, 6.572, 13.955], [4.994, 1.2, 16.409], [6.176, 2.461, 17.282], [7.494, 4.576, 14.631], [3.92, 7.461, 15.197]]}, "structure_after_r2SCAN": {"cell_angstrom": [10.5, 10.5, 28.0], "elements": "O O O O O O O O Si O Si O O O Si O Si O O Si O Si O O Si Si Si O O O Si O O O Si O Si O O O Si O O O O O O O O Si Si Si Si O Si O O O O Si O O Si O Si O Si O O O Si Si Hf O O Hf Hf O O O O Hf O O O O O Hf O Hf O O O O Hf O O Hf O Hf O Hf O O O O O O Hf O O O O Hf Hf Hf O Hf O O Hf O O O Hf O Hf O O O Hf Hf O O Hf O Hf O O O Hf O Hf O O Ti O O Ti O O O Ti O Ti O", "tags": "001010101101101100101000000111100101010101101000101000101111001110101011212122221212212111121121211212122211222212112122112122122122112111121211111111111111", "positions_angstrom": [[5.346, 7.885, 5.647], [6.791, 5.822, 6.047], [6.585, 8.739, 9.698], [0.037, 2.566, 6.863], [8.122, 8.534, 12.29], [3.437, 4.273, 8.282], [7.382, 4.897, 10.187], [1.665, 0.792, 5.894], [2.644, 8.207, 10.559], [6.487, 0.881, 10.391], [1.586, 2.216, 6.657], [4.221, 2.22, 9.679], [-0.042, 8.004, 11.614], [2.336, 8.826, 7.393], [7.316, 10.24, 9.534], [1.797, 3.455, 10.158], [7.77, 0.373, 6.495], [4.191, 5.452, 6.023], [7.507, 6.6, 14.322], [1.474, 7.513, 7.869], [5.701, 3.299, 11.444], [8.383, 5.905, 6.317], [7.542, 0.557, 8.091], [5.347, 9.317, 7.843], [9.937, 8.491, 6.107], [5.214, 8.133, 8.958], [2.143, 9.734, 6.032], [10.241, 2.829, 11.776], [6.232, 9.015, 14.096], [4.169, 8.002, 10.121], [9.385, 9.259, 11.56], [5.153, 6.782, 8.042], [8.458, 3.424, 8.182], [1.781, 1.45, 12.174], [2.932, 2.97, 9.096], [2.465, 9.8, 10.791], [5.375, 6.476, 6.445], [5.289, 4.391, 15.096], [8.534, 5.994, 7.942], [2.432, 7.347, 11.896], [9.028, 3.075, 6.684], [7.547, 4.203, 12.909], [9.958, 4.66, 9.773], [8.937, 9.77, 6.196], [0.743, 5.321, 11.785], [9.098, 7.178, 5.57], [3.725, 9.862, 5.591], [1.899, 6.135, 7.09], [8.792, 9.862, 10.155], [8.52, 4.809, 9.052], [3.776, 3.68, 14.962], [2.922, 4.879, 6.851], [5.168, 9.394, 6.214], [10.449, 7.977, 7.561], [6.976, 9.98, 15.195], [0.84, 8.941, 5.328], [6.04, 6.108, 12.067], [10.023, 0.075, 12.254], [6.06, 0.804, 15.44], [0.223, 1.508, 12.645], [6.382, 10.398, 5.781], [2.355, 1.893, 8.043], [0.933, 6.839, 12.264], [4.362, 0.933, 11.88], [5.25, 1.837, 10.859], [8.192, 1.866, 5.987], [2.882, 0.295, 12.035], [2.261, 3.598, 6.059], [1.708, 7.473, 9.453], [8.988, 4.465, 5.832], [0.443, 4.014, 10.882], [6.632, 4.638, 11.613], [3.435, 2.764, 22.134], [8.693, 7.969, 18.851], [2.146, 4.517, 22.504], [4.936, 4.635, 17.391], [0.77, 4.515, 21.034], [-0.353, 9.766, 20.737], [7.427, 6.259, 20.543], [7.422, 9.76, 20.543], [8.507, 4.246, 15.569], [3.432, 9.764, 22.134], [6.214, 6.256, 16.961], [4.9, 6.264, 20.736], [4.586, 8.014, 22.555], [8.787, 2.151, 17.196], [2.174, 9.764, 20.551], [2.501, 10.172, 18.339], [3.928, 2.087, 14.654], [9.972, 4.388, 17.019], [1.202, 5.651, 16.668], [7.392, 8.012, 22.495], [8.669, 4.438, 18.523], [3.992, 9.984, 16.49], [0.769, 8.017, 21.036], [9.19, 6.4, 16.996], [2.141, 1.014, 22.505], [7.56, 9.602, 18.451], [3.409, 8.246, 18.34], [3.437, 6.264, 22.132], [1.382, 10.52, 16.579], [6.021, 4.515, 21.029], [2.774, 9.921, 13.374], [9.832, 8.016, 22.559], [4.588, 4.514, 22.556], [2.144, 8.017, 22.507], [1.157, 1.07, 18.968], [0.899, 4.552, 18.873], [8.68, 9.764, 22.126], [2.177, 6.268, 20.55], [-0.35, 2.766, 20.738], [4.896, 9.766, 20.739], [3.467, 4.512, 18.808], [8.682, 2.765, 22.127], [4.867, 7.949, 16.996], [2.516, 9.422, 15.198], [4.583, 1.015, 22.558], [2.132, 2.86, 18.329], [7.39, 1.016, 22.492], [9.83, 1.015, 22.556], [-0.326, 8.094, 17.332], [0.071, 1.62, 14.252], [7.393, 4.517, 22.504], [6.654, 0.896, 18.884], [6.013, 1.016, 21.026], [7.424, 2.773, 20.543], [10.022, 1.014, 16.103], [-0.347, 6.267, 20.743], [9.835, 4.513, 22.558], [8.506, 10.431, 15.061], [0.767, 1.015, 21.034], [8.682, 6.263, 22.129], [1.161, 8.093, 15.925], [3.41, 3.404, 16.569], [6.016, 8.015, 21.026], [3.672, 6.199, 16.935], [2.28, 6.19, 18.438], [6.131, 8.061, 18.832], [9.349, 9.944, 17.449], [2.175, 2.762, 20.552], [7.66, 6.266, 18.422], [4.898, 2.766, 20.738], [7.38, 2.741, 18.418], [0.727, 2.774, 16.843], [2.774, 4.783, 14.39], [2.136, 6.39, 15.192], [3.597, 1.328, 18.113], [0.941, 7.872, 18.82], [6.801, 7.604, 13.032], [6.253, 4.56, 18.931], [6.7, 9.124, 16.613], [0.926, 6.748, 13.872], [4.644, 1.461, 16.308], [5.809, 2.753, 17.155], [7.185, 4.817, 14.567], [3.58, 7.725, 15.121]]}, "run_times": ["melt and quench of 2 cells with the learned potential PET-MAD, 64 runs (156 atoms): 2,020 to 5,730 s each on 4 vCPUs (AMD EPYC, Intel Xeon).", "r²SCAN relaxation, 128 runs (156 atoms): 102 to 724 s each on 16 vCPUs (AMD EPYC, Intel Xeon).", "HSE06 single point, 4 runs (156 atoms): 364 to 575 s each on 16 vCPUs (AMD EPYC)."]}